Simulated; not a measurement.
{"formula": "Pd6Ag3Ga", "space_group": "P2_1/m", "property": "Bader charges", "method": {"name": "r²SCAN, with Bader's analysis of the density", "program": "our DFT code", "known_error": "In our tests on over 100 crystals, our DFT code's and VASP's mean charges of an element differed by 0.01 e in the median, and by about 0.3 e at most, in perchlorates, where our DFT code's match a calculation with all the electrons."}, "notes": ["Sites are numbered by element in the order of the structure's list, and are given only where an element's atoms differ by 0.05 e or more.", "A Bader charge is not an oxidation state: in a salt it's usually smaller, and in an alloy it also counts how the atoms share the space.", "Our own script averages the atoms' charges, and gives any maximum of the density on a bond between two like atoms of a non-metal or metalloid to those atoms.", "Electrons between the atoms, as in an electride, count as an atom's unless the density has a maximum there."], "structure": {"cell": {"a": 8.487, "b": 4.094, "c": 8.974, "beta": 94.86}, "sites": [["Pd", "2e", 0.0441, 0.25, 0.3919], ["Pd", "2e", 0.1559, 0.25, 0.6877], ["Pd", "2e", 0.2191, 0.25, 0.989], ["Pd", "2e", 0.4514, 0.25, 0.598], ["Pd", "2e", 0.6534, 0.25, 0.2039], ["Pd", "2e", 0.8812, 0.25, 0.8282], ["Ag", "2e", 0.3426, 0.25, 0.2895], ["Ag", "2e", 0.5547, 0.25, 0.9039], ["Ag", "2e", 0.7532, 0.25, 0.5121], ["Ga", "2e", 0.9338, 0.25, 0.1236]], "relaxed_in": "r²SCAN", "starting_structure": "a calculated one from the Alexandria database"}, "values": {"mean_charges_e": {"Pd": -0.18, "Ag": 0.12, "Ga": 0.73}, "charges_of_unlike_sites_e": {"Pd1": -0.17, "Pd2": -0.11, "Pd3": -0.24, "Pd4": -0.13, "Pd5": -0.17, "Pd6": -0.26}, "mean_basin_volumes_Å3": {"Pd": 16.1, "Ag": 15.8, "Ga": 11.2}}, "ground_state": {"method": "r²SCAN", "program": "our DFT code", "energy_above_hull_meV_per_atom": 16, "magnetic_order": "none"}, "run_times": {"this_property": ["Our DFT code, r²SCAN single point with Bader charges (20 atoms, 300 k-points): 21 s on 16 vCPUs (AMD EPYC)."]}}